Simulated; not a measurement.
{"formula": "Ti3TaN", "space_group": "C2/m", "property": "optical response and colour of a metal", "method": {"name": "r²SCAN", "program": "dft", "known_error": "In our tests on 21 metals, its reflectance near 633 nm missed the measured one by 4 percentage points in the median, but by 19 to 28 in copper, TiN and AuAl₂, and in an earlier test by 38 in VN."}, "notes": ["The spectrum is that of independent particles, without local fields or spin–orbit coupling. The free electrons' damping isn't calculated, but taken as 0.1 eV. The transitions between bands are smeared by 0.1 eV, and their lifetimes, which would smooth peaks and dips, are left out.", "A reflectance is a flat surface's at normal incidence, and the colour is that of its mirror reflection in daylight. They and ε are means over polarisations. The film is free-standing and has that mean ε, and the sunlight is AM1.5G. The sphere is far smaller than the wavelength, and a value for a range is a mean over photon energy.", "The lowest plasmon is taken as the first energy at which ε₁ rises through zero with an ε₂ under 2, or under 5 if that zero is sharp. The strongest peak of energy loss can lie far higher. Over 8 eV ε₁ often grazes zero, so the plasmon can be many eV wide, and another zero could have counted. Its energy hasn't been tested against measurement."], "structure": {"cell": {"a": 9.691, "b": 4.137, "c": 8.114, "beta": 115.57}, "sites": [["Ti", "4i", 0.1108, 0, 0.1832], ["Ti", "4i", 0.1214, 0, 0.678], ["Ti", "4i", 0.3603, 0, 0.0619], ["Ta", "4i", 0.3634, 0, 0.5464], ["N", "4i", 0.1237, 0, 0.9366]], "relaxed_in": "r²SCAN", "starting_structure": "a calculated one from the Alexandria database"}, "values": {"unscreened_plasma_energy_of_free_electrons_eV": 2.15, "least_unscreened_plasma_energy_over_polarisations_eV": 1.58, "polarisation_of_plasmon_and_onset": "in the direction in which the crystal conducts best", "lowest_plasmon_eV": 18.25, "interband_onset_eV": null, "reflectance_percent": {"450 nm": 48, "550 nm": 53, "633 nm": 56, "650 nm": 57}, "permittivity_at_633_nm": {"ε1": -1.3, "ε2": 21}, "interband_ε2": {"0.5 eV": 99, "0.75 eV": 57, "1 eV": 40, "1.25 eV": 35, "1.5 eV": 30, "2 eV": 20, "3 eV": 15, "5 eV": 9.9}, "plasmonic_quality_−ε1/ε2_at_633_nm": 0.06, "colour_CIELAB": {"L*": 78, "a*": 1, "b*": 4, "C*": 5}, "sunlight_absorbed_by_an_opaque_piece_percent": 42, "daylight_through_a_10_nm_film_percent": 24, "width_of_hyperbolic_range_eV": 0.0, "absorption_of_a_small_sphere_in_water_um2_per_um3": {"400 to 700 nm": 15, "700 to 1350 nm": 4.6}, "mean_interband_ε2_from_800_to_2500_nm": 48}, "ground_state": {"method": "r²SCAN", "program": "dft", "energy_above_hull_meV_per_atom": 82, "magnetic_order": "none"}, "notes_on_the_results": {"notes": ["The free electrons' plasma energy is 2.15 eV (2.5 at 8° from a, 2.3 along b and 1.6 nearly perpendicular to the ab plane). The plasmon is given for light polarised in the direction in which the crystal conducts best. That polarisation's ε₁ first rises through zero at 0.18 eV, but with an ε₂ of 236 that is too damped to count as a plasmon. The lowest zero that is sharp, or has little loss, is the plasmon at 18.25 eV.", "For light polarised in the direction in which the crystal conducts best, the ε₂ of the transitions between bands is already over 1 at 0.3 eV, the lowest energy that is looked at, so no onset is given. A clear window, in which it stays under 1 just above the plasmon, is looked for only where the plasmon lies under 5 eV.", "At 633 nm, by axis, ε is −6.2 + 19i at 47° from a, 0.96 + 22i at 22° from c and 1.3 + 22i along b. Depending on the polarisation, the reflectance runs from 54 to 60%, a contrast of 6 points.", "The absorption of a small sphere of it in water has no strong, clear peak between 0.5 and 5 eV, but rises to 51 μm² per μm³ by 5 eV. The sphere's plasmon needs ε₁ near −3.5 and a small ε₂.", "From 0.36 eV to 3.91 eV, ε₁ is negative for one polarisation and positive for another, and that is the widest of several such stretches. But to count as hyperbolic it has to be larger in size than ε₂ in both, and no such range is 0.05 eV wide. Within that stretch it comes nearest at 1.32 eV, where ε is −6.2 + 31i along b and 9.7 + 38i at 11° from c."]}, "run_times": {"this_property": ["r²SCAN single point with independent-particle optics (10 atoms, 432 k-points, 216-point k-mesh for the optics, 141 bands, k·p interpolation between the k-points): 40 s on 16 vCPUs (AMD EPYC)."]}}